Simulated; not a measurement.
{"formula": "Ca3Mg2Pd3", "space_group": "P6_3/mcm", "property": "optical response and colour of a metal", "method": {"name": "r²SCAN", "program": "dft", "known_error": "In our tests on 21 metals, its reflectance near 633 nm missed the measured one by 4 percentage points in the median, but by 19 to 28 in copper, TiN and AuAl₂, and in an earlier test by 38 in VN."}, "notes": ["The spectrum is that of independent particles, without local fields or spin–orbit coupling. The free electrons' damping isn't calculated, but taken as 0.1 eV. The transitions between bands are smeared by 0.1 eV, and their lifetimes, which would smooth peaks and dips, are left out.", "A reflectance is a flat surface's at normal incidence, and the colour is that of its mirror reflection in daylight. They and ε are means over polarisations. The film is free-standing and has that mean ε, and the sunlight is AM1.5G. The sphere is far smaller than the wavelength, and a value for a range is a mean over photon energy.", "The lowest plasmon is taken as the first energy at which ε₁ rises through zero with an ε₂ under 2, or under 5 if that zero is sharp. The strongest peak of energy loss can lie far higher. Over 8 eV ε₁ often grazes zero, so the plasmon can be many eV wide, and another zero could have counted. Its energy hasn't been tested against measurement."], "structure": {"cell": {"a": 8.408, "c": 5.849}, "sites": [["Ca", "6g", 0.2675, 0, 0.25], ["Mg", "4d", "1/3", "2/3", 0], ["Pd", "6g", 0.5967, 0, 0.25]], "relaxed_in": "r²SCAN", "starting_structure": "a calculated one from the Alexandria database"}, "values": {"unscreened_plasma_energy_of_free_electrons_eV": 3.46, "least_unscreened_plasma_energy_over_polarisations_eV": 3.22, "polarisation_of_plasmon_and_onset": "along c", "lowest_plasmon_eV": 8.18, "interband_onset_eV": null, "reflectance_percent": {"450 nm": 45, "550 nm": 68, "633 nm": 75, "650 nm": 75}, "permittivity_at_633_nm": {"ε1": -12, "ε2": 7.9}, "interband_ε2": {"0.5 eV": 97, "0.75 eV": 63, "1 eV": 47, "1.25 eV": 26, "1.5 eV": 15, "2 eV": 7.2, "3 eV": 6.0, "5 eV": 3.3}, "plasmonic_quality_−ε1/ε2_at_633_nm": 1.5, "colour_CIELAB": {"L*": 86, "a*": 0, "b*": 19, "C*": 19}, "sunlight_absorbed_by_an_opaque_piece_percent": 30, "daylight_through_a_10_nm_film_percent": 50, "width_of_hyperbolic_range_eV": 0.0, "absorption_of_a_small_sphere_in_water_um2_per_um3": {"400 to 700 nm": 37, "700 to 1350 nm": 3.9}, "mean_interband_ε2_from_800_to_2500_nm": 46}, "ground_state": {"method": "r²SCAN", "program": "dft", "energy_above_hull_meV_per_atom": 54, "magnetic_order": "none"}, "notes_on_the_results": {"notes": ["The free electrons' plasma energy is 3.46 eV (3.2 across c and 3.9 along c). The plasmon is given for light polarised along c, where the crystal conducts best. That polarisation's ε₁ first rises through zero at 5.55 eV, but with an ε₂ of 2.3 that is too damped to count as a plasmon. With such a loss a zero counts only if its width is under a fifth of its energy, and this one's width is 4.91 eV. The lowest zero that is sharp, or has little loss, is the plasmon at 8.18 eV.", "Up to 8 eV, the mean ε₂ of the transitions between bands has a local peak of 6.1 at 3.2 eV. For light polarised along c, the ε₂ of the transitions between bands is already over 1 at 0.3 eV, the lowest energy that is looked at, so no onset is given. A clear window, in which it stays under 1 just above the plasmon, is looked for only where the plasmon lies under 5 eV.", "At 633 nm, depending on the polarisation, it reflects 74% across c and 77% along c, a contrast of 3 points.", "Between 0.5 and 5 eV, a small sphere of it in water absorbs with its most prominent peak at 4.60 eV, where its cross-section for each volume is 111 μm² per μm³ and ε is −2.2 + 2.6i for the polarisation that absorbs most. The sphere's plasmon needs ε₁ near −3.5 and a small ε₂.", "From 5.55 eV to 6.22 eV, ε₁ is negative for one polarisation and positive for another. But to count as hyperbolic it has to be larger in size than ε₂ in both, and no such range is 0.05 eV wide. Within that stretch it comes nearest at 6.04 eV, where ε is −0.94 + 2.6i across c and 0.44 + 2.8i along c."]}, "run_times": {"this_property": ["r²SCAN single point with independent-particle optics (16 atoms, 200 k-points, 269 bands, k·p interpolation between the k-points): 5.3 min on 4 vCPUs (Intel Xeon)."]}}